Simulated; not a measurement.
{"formula": "In6GaSn5", "space_group": "Immm", "property": "relaxed structure and formation energy", "method": {"name": "r²SCAN", "program": "dft", "known_error": "On alloys and other crystals with few anions or none in our tests, it missed measured formation enthalpies by 0.05 eV per atom and volumes by 1.5% on average. Its competing phases and elements may have used any of our builds. Put on one zero, their energies agreed within 0.13 meV per atom in nine of ten, but about one magnetic run in fifty ended in another state."}, "notes": ["The values with spin–orbit coupling rest on a further run, with no atom moved. All the others leave it out.", "The hull is built from a list of measured and predicted phases of these elements, in the same method. Most of those were relaxed by a learned potential and then loosely by DFT, which in a few left the potential's cell as it was.", "The states at the Fermi level are averaged over about 0.1 eV.", "A label such as In1 counts that element's sites, in the structure's order.", "The formation energy is relative to tetragonal In, α-Ga and grey Sn.", "Our list of phases has no other structure of this formula, so none was compared.", "r²SCAN puts grey tin, the reference for Sn, about 0.1 eV per atom too far below white tin, the metal (against the real difference in Mehl et al., arXiv:2010.07168). So a metal's formation energy can be about 0.1 eV too high for each Sn atom, as our fit to measured intermetallics also finds, with a wide scatter. That changes its energy above the hull only where elemental Sn is a competing phase."], "caution": "Some of these results are doubtful; see the notes after them.", "structure": {"cell": {"a": 4.418, "b": 8.6, "c": 16.888}, "sites": [["In", "4g", 0, 0.2178, 0], ["In", "8l", 0, 0.2942, 0.3503], ["Ga", "2b", 0, 0.5, 0.5], ["Sn", "2c", 0.5, 0.5, 0], ["Sn", "4i", 0, 0, 0.2349], ["Sn", "4j", 0.5, 0, 0.366]], "relaxed_in": "r²SCAN", "before_relaxation": {"source": "a calculated one from the Alexandria database", "space_group": "Immm", "cell": {"a": 4.728, "b": 8.907, "c": 15.289}, "sites": [["In", "4g", 0, 0.2294, 0], ["In", "8l", 0, 0.256, 0.3368], ["Ga", "2b", 0, 0.5, 0.5], ["Sn", "2c", 0.5, 0.5, 0], ["Sn", "4i", 0, 0, 0.1751], ["Sn", "4j", 0.5, 0, 0.3406]]}}, "values": {"formation_energy_eV_per_atom": 0.094, "energy_above_hull_meV_per_atom": 94, "cohesive_energy_eV_per_atom": 2.7, "band_gap_eV": 0.0, "states_at_fermi_level_per_eV_per_atom": 0.4, "unenhanced_sommerfeld_coefficient_mJ_per_K2_per_mol_of_atoms": 0.94, "density_g_per_cm3": 7.0, "volume_Å3_per_atom": 26.73, "magnetic_order": "none", "formation_energy_with_spin_orbit_eV_per_atom": 0.095, "band_gap_with_spin_orbit_eV": 0.0, "states_at_fermi_level_with_spin_orbit_per_eV_per_atom": 0.4, "dimensions_of_bonding": 3, "is_polar": false, "nearest_neighbours_Å": {"In–Ga": 2.9, "Sn–Sn": 3.13}, "neighbours": {"In1": "2 Ga at 2.90 Å (99° apart), 4 Sn (2 at 3.28 and 2 at 3.32 Å) and 4 In at 3.36 Å", "In2": "1 Ga at 3.09 Å, 6 Sn at 3.18 to 3.58 Å and 3 In (2 at 3.36 and 1 at 3.54 Å)", "Ga": "8 In (4 at 2.90 and 4 at 3.09 Å) [cube]", "Sn1": "4 Sn at 3.16 Å and 8 In (4 at 3.28 and 4 at 3.58 Å) [cuboctahedron]", "Sn2": "2 Sn at 3.13 Å and 6 In (4 at 3.18 and 2 at 3.19 Å)", "Sn3": "4 Sn (2 at 3.13 and 2 at 3.16 Å) and 6 In (2 at 3.32 and 4 at 3.37 Å)"}, "lowest_mixture_of_other_formulas": [{"formula": "In", "share_of_atoms": 0.5}, {"formula": "Sn", "share_of_atoms": 0.417}, {"formula": "Ga", "share_of_atoms": 0.083}], "energy_above_that_mixture_meV_per_atom": 94}, "notes_on_the_results": {"notes": ["DFT reaches this structure both by itself and after a learned potential has taken the relaxation's first steps. No distortion of lower symmetry was looked for, except any that an order of spins or orbitals brings, so the crystal may be unstable against one.", "The crystal's relaxation moved far from the starting structure.", "No moments survive from a start with parallel spins."]}, "run_times": {"relaxation_and_ground_state": ["The learned potential PET-MAD, first guess at the structure, which DFT may not use (12 atoms): 10 s on 4 vCPUs (AMD EPYC).", "r²SCAN single point, 3 runs (12 atoms): from 13 s (135 k-points, light settings) to 18 s (45 k-points, spin-polarised) on 4 vCPUs (AMD EPYC), summing to 47 s.", "r²SCAN single point, 2 runs (12 atoms): 9 s (288 k-points) and 10 s (135 k-points, spin-polarised, light settings) on 16 vCPUs (AMD EPYC).", "r²SCAN relaxation, 4 runs (12 atoms): from 9 s (135 k-points, 2 steps) to 44 s (135 k-points, 15 steps) on 16 vCPUs, summing to 1.8 min.", "r²SCAN relaxation, 3 runs (12 atoms, 48 k-points): from 14 s (2 steps) to 41 s (12 steps) on 4 vCPUs (AMD EPYC), summing to 75 s.", "r²SCAN single point with band energies (12 atoms, 135 k-points, bands at 136 k-points): 18 s on 16 vCPUs (AMD EPYC).", "r²SCAN single point with density of states (12 atoms, 80 k-points, 640-point k-mesh for the density of states): 16 s on 16 vCPUs (AMD EPYC).", "r²SCAN+SOC single point with density of states (12 atoms, 80 k-points, 640-point k-mesh for the density of states): 48 s on 16 vCPUs (AMD EPYC).", "Together these used 64 vCPU-minutes."]}}